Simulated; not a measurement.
{"formula": "CeMn2SnO6", "space_group": "R3", "property": "magnetic ground state among collinear orders", "method": {"name": "r²SCAN+U (U = 1 eV on Ce and 1.7 eV on Mn)", "program": "dft", "known_error": "On oxides and halides with a U in our tests, it told rightly whether a magnet has a net moment or is an antiferromagnet in 158 of 184, missed measured ordered moments by 0.3 μB on average, and gave an order to 10 of 11 that really have none."}, "notes": ["The moments are spins alone, and a site's is that within a sphere whose radius is about 0.4 of its atom's shortest bond.", "A label such as Mn1 counts that element's sites, in the structure's order.", "The values with spin–orbit coupling rest on a further run, with no atom moved and the spins started along c. All the others leave it out.", "In our tests on oxides of divalent Mn or Ni, the gap in r²SCAN with a U was mostly too narrow, by up to 1.8 eV."], "caution": "Some of these results are doubtful; see the notes after them.", "structure": {"cell": {"a": 5.501, "c": 14.687}, "sites": [["Ce", "3a", 0, 0, 0], ["Mn", "3a", 0, 0, 0.2157], ["Mn", "3a", 0, 0, 0.7224], ["Sn", "3a", 0, 0, 0.5074], ["O", "9b", 0.0103, 0.3643, 0.7742], ["O", "9b", 0.0473, 0.6725, 0.2684]], "relaxed_in": "r²SCAN+U (U = 1 eV on Ce and 1.7 eV on Mn)", "starting_structure": "a calculated one from the Alexandria database"}, "values": {"magnetic_order": "ferrimagnetic", "kind_of_order_is_decided_in_this_method": true, "net_moment_μB_per_formula_unit": 0.0, "site_moments_μB": {"Ce": 0.05, "Mn1": 4.12, "Mn2": -4.16}, "with_spin_orbit": {"sizes_of_spin_moments_μB": {"Mn": 4.14}}, "without_it_on_the_same_k_points": {"sizes_of_spin_moments_μB": {"Mn": 4.14}}, "list_of_orders": [{"order": "the ground state's order (spins opposed in all of the Mn1–Mn2 pairs at 3.95 Å and all at 4.07 Å)", "energy_meV_per_magnetic_atom": -25}, {"order": "spins opposed in 2/3 of the Mn1–Mn2 pairs at 3.95 Å and 2/3 at 4.07 Å", "energy_meV_per_magnetic_atom": -16.9}, {"order": "spins opposed in none of the Mn1–Mn2 pairs at 3.95 Å and all at 4.07 Å", "energy_meV_per_magnetic_atom": -14.8}, {"order": "spins opposed in 1/3 of the Mn1–Mn2 pairs at 3.95 Å and 2/3 at 4.07 Å", "energy_meV_per_magnetic_atom": -13.6}, {"order": "parallel spins", "energy_meV_per_magnetic_atom": 0}]}, "ground_state": {"method": "r²SCAN+U", "program": "dft", "energy_above_hull_meV_per_atom": 78}, "notes_on_the_results": {"notes": ["By their coarse meshes of k-points, the list's energies can be several meV off.", "Its opposed Mn moments are equal, as in an antiferromagnet, and it counts as ferrimagnetic only because no symmetry relates their sites. Spins are opposed in all of the Mn1–Mn2 pairs at 3.95 Å and in all at 4.07 Å.", "This is the lowest state found from eight collinear starts. The list's distances and energies, per Mn, are from rougher runs with fewer k-points, on the structure relaxed from parallel spins. With the full k-points, and relaxed only where that promised a gain, this state lies 25 meV per Mn below parallel spins. Relaxing this order promised next to no gain, so its structure is the one to which the parallel start relaxed. The list leaves out further states, from −11.4 up."]}}